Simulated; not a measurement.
{"formula": "ZrRhZn", "space_group": "P-62m", "property": "optical response and colour of a metal", "method": {"name": "r²SCAN", "program": "dft", "known_error": "In our tests on 21 metals, its reflectance near 633 nm missed the measured one by 4 percentage points in the median, but by 19 to 28 in copper, TiN and AuAl₂, and in an earlier test by 38 in VN."}, "notes": ["The spectrum is that of independent particles, without local fields or spin–orbit coupling. The free electrons' damping isn't calculated, but taken as 0.1 eV. The transitions between bands are smeared by 0.1 eV, and their lifetimes, which would smooth peaks and dips, are left out.", "A reflectance is a flat surface's at normal incidence, and the colour is that of its mirror reflection in daylight. They and ε are means over polarisations. The film is free-standing and has that mean ε, and the sunlight is AM1.5G. The sphere is far smaller than the wavelength, and a value for a range is a mean over photon energy. The dip is the lowest clear local minimum from 390 to 750 nm, and its place is only rough.", "The lowest plasmon is taken as the first energy at which ε₁ rises through zero with an ε₂ under 2, or under 5 if that zero is sharp. The strongest peak of energy loss can lie far higher. Over 8 eV ε₁ often grazes zero, so the plasmon can be many eV wide, and another zero could have counted. Its energy hasn't been tested against measurement."], "caution": "The crystal's structure or ground state is in some doubt; see the notes after the results.", "values": {"unscreened_plasma_energy_of_free_electrons_eV": 3.12, "least_unscreened_plasma_energy_over_polarisations_eV": 2.83, "polarisation_of_plasmon_and_onset": "along c", "lowest_plasmon_eV": 13.76, "interband_onset_eV": null, "reflectance_percent": {"450 nm": 56, "550 nm": 49, "633 nm": 47, "650 nm": 47}, "permittivity_at_633_nm": {"ε1": 4.3, "ε2": 17}, "dip_in_reflectance": {"wavelength_nm": 640, "reflectance_percent": 47}, "interband_ε2": {"0.5 eV": 113, "0.75 eV": 48, "1 eV": 40, "1.25 eV": 25, "1.5 eV": 24, "2 eV": 17, "3 eV": 17, "5 eV": 9.2}, "colour_CIELAB": {"L*": 76, "a*": -1, "b*": -5, "C*": 5}, "sunlight_absorbed_by_an_opaque_piece_percent": 41, "daylight_through_a_10_nm_film_percent": 22, "width_of_hyperbolic_range_eV": 0.0, "absorption_of_a_small_sphere_in_water_um2_per_um3": {"400 to 700 nm": 12, "700 to 1350 nm": 5.9}, "mean_interband_ε2_from_800_to_2500_nm": 43}, "structure": {"cell": {"a": 7.189, "c": 3.358}, "sites": [["Zr", "3f", 0.3961, 0, 0], ["Rh", "1a", 0, 0, 0], ["Rh", "2d", "1/3", "2/3", 0.5], ["Zn", "3g", 0.73, 0, 0.5]], "relaxed_in": "r²SCAN", "starting_structure": "a calculated one from the Alexandria database"}, "ground_state": {"method": "r²SCAN", "program": "dft", "energy_above_hull_meV_per_atom": 60, "magnetic_order": "none"}, "notes_on_the_results": {"notes": ["The free electrons' plasma energy is 3.12 eV (2.8 across c and 3.6 along c). The plasmon is given for light polarised along c, where the crystal conducts best. That polarisation's ε₁ first rises through zero at 1.70 eV, but with an ε₂ of 15 that is too damped to count as a plasmon. The lowest zero that is sharp, or has little loss, is the plasmon at 13.76 eV.", "Up to 8 eV, the mean ε₂ of the transitions between bands has a local peak of 24 at 2.5 eV. For light polarised along c, the ε₂ of the transitions between bands is already over 1 at 0.3 eV, the lowest energy that is looked at, so no onset is given. A clear window, in which it stays under 1 just above the plasmon, is looked for only where the plasmon lies under 5 eV.", "At 633 nm, depending on the polarisation, it reflects 44% across c and 53% along c, a contrast of 8 points by the unrounded values.", "The absorption of a small sphere of it in water has no strong, clear peak between 0.5 and 5 eV, but rises to 58 μm² per μm³ by 5 eV. The sphere's plasmon needs ε₁ near −3.5 and a small ε₂.", "From 2.83 eV to 3.20 eV, ε₁ is negative for one polarisation and positive for another, and that is the widest of several such stretches. But to count as hyperbolic it has to be larger in size than ε₂ in both, and no such range is 0.05 eV wide. Within that stretch it comes nearest at 3.04 eV, where ε is −3.6 + 17i across c and 3.2 + 17i along c.", "The remaining notes are on the crystal's structure and ground state.", "The crystal lies 60 meV per atom above another structure of this formula, one from Alexandria in space group Cmcm."]}, "run_times": {"this_property": ["r²SCAN single point with independent-particle optics (9 atoms, 468 k-points, 140 bands, k·p interpolation between the k-points): 4.0 min on 4 vCPUs (Intel Xeon)."]}}